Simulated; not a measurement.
{"formula": "FrAu3S2", "space_group": "P-3m1", "property": "spin–orbit splittings at the band edges", "method": {"name": "r²SCAN with spin–orbit coupling", "program": "dft", "known_error": "In our tests on 11 semiconductors with no atom heavier than tellurium, r²SCAN's split-off energies were typically 5% under the measured ones (in Carrier and Wei, arXiv:cond-mat/0403409), while its gaps are usually too narrow, and its spin splittings have had only one test against measurement (Sakano et al., arXiv:1205.3005)."}, "notes": ["The bands, and so the gap, were made self-consistent with spin–orbit coupling, with no atom moved.", "The crystal has an inversion, which with time reversal keeps every level twofold, so no band's spins are split.", "The remaining notes are on the crystal's structure and ground state.", "Nearly all the compounds of Fr from which the hull is built are copies of like elements' compounds, so a missing competing phase is likelier than usual.", "The gap in r²SCAN+rVV10 is typically 20 to 30% too narrow, by our tests.", "With spin–orbit coupling a gap in r²SCAN+rVV10 is usually too narrow, so it needn't be nearer the real one than the gap without."], "structure": {"cell": {"a": 6.307, "c": 4.964}, "sites": [["Fr", "1a", 0, 0, 0], ["Au", "3f", 0.5, 0, 0.5], ["S", "2d", "1/3", "2/3", 0.2083]], "relaxed_in": "r²SCAN+rVV10", "starting_structure": "a guess, made by putting other elements into another crystal's structure, with its cell estimated from like compounds, by learned potentials and a fit to DFT's volumes"}, "values": {"r²SCAN_gap_without_the_coupling_eV": 2.24, "r²SCAN_gap_with_the_coupling_eV": 2.08, "valence_top_at": "A", "conduction_bottom_at": "A", "valence_spin_splitting_meV": 0, "valence_spin_splitting_coefficient_α_eV_Å": 0, "conduction_spin_splitting_meV": 0, "conduction_spin_splitting_coefficient_α_eV_Å": 0}, "ground_state": {"method": "r²SCAN+rVV10", "program": "dft", "energy_above_hull_meV_per_atom": 0, "magnetic_order": "none"}, "notes_on_the_results": {"notes": ["Without the coupling, neither edge is a threefold level that lies clear of the other bands, so no split-off energy is given."]}, "run_times": {"this_property": ["r²SCAN single point, 2 runs (6 atoms): 9 s (80 k-points) and 18 s (252 k-points) on 4 vCPUs (Intel Xeon).", "r²SCAN single point with band energies, 2 runs (6 atoms, 80 k-points): 11 s (bands at 17 k-points) and 20 s (bands at 69 k-points) on 4 vCPUs (Intel Xeon).", "r²SCAN+SOC single point with band energies (6 atoms, 80 k-points, with a search for the band edges over many further k-points): 55 s on 16 vCPUs (Intel Xeon).", "Together these used 19 vCPU-minutes."]}}